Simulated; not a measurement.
{"formula": "Ni20Zn3P6", "space_group": "Fm-3m", "property": "optical response and colour of a metal", "method": {"name": "r²SCAN", "program": "dft", "known_error": "In our tests on 21 metals, its reflectance near 633 nm missed the measured one by 4 percentage points in the median, but by 19 to 28 in copper, TiN and AuAl₂, and in an earlier test by 38 in VN."}, "notes": ["The spectrum is that of independent particles, without local fields or spin–orbit coupling. The free electrons' damping isn't calculated, but taken as 0.1 eV. The transitions between bands are smeared by 0.1 eV, and their lifetimes, which would smooth peaks and dips, are left out.", "A reflectance is a flat surface's at normal incidence, and the colour is that of its mirror reflection in daylight. They and ε are means over polarisations. The film is free-standing and has that mean ε, and the sunlight is AM1.5G. The sphere is far smaller than the wavelength, and a value for a range is a mean over photon energy.", "The lowest plasmon is taken as the first energy at which ε₁ rises through zero with an ε₂ under 2, or under 5 if that zero is sharp. The strongest peak of energy loss can lie far higher. Over 8 eV ε₁ often grazes zero, so the plasmon can be many eV wide, and another zero could have counted. Its energy hasn't been tested against measurement."], "values": {"unscreened_plasma_energy_of_free_electrons_eV": 1.59, "lowest_plasmon_eV": 20.23, "interband_onset_eV": null, "reflectance_percent": {"450 nm": 47, "550 nm": 52, "633 nm": 56, "650 nm": 58}, "permittivity_at_633_nm": {"ε1": -4.1, "ε2": 16}, "interband_ε2": {"0.5 eV": 89, "0.75 eV": 56, "1 eV": 45, "1.25 eV": 32, "1.5 eV": 29, "2 eV": 15, "3 eV": 11, "5 eV": 6.6}, "plasmonic_quality_−ε1/ε2_at_633_nm": 0.26, "colour_CIELAB": {"L*": 77, "a*": 1, "b*": 5, "C*": 5}, "sunlight_absorbed_by_an_opaque_piece_percent": 42, "daylight_through_a_10_nm_film_percent": 29, "absorption_of_a_small_sphere_in_water_um2_per_um3": {"400 to 700 nm": 19, "700 to 1350 nm": 4.7}, "mean_interband_ε2_from_800_to_2500_nm": 47}, "structure": {"cell": {"a": 10.928}, "sites": [["Ni", "32f", 0.3811, 0.3811, 0.3811], ["Ni", "48h", 0, 0.1734, 0.1734], ["Zn", "4a", 0, 0, 0], ["Zn", "8c", 0.25, 0.25, 0.25], ["P", "24e", 0.2673, 0, 0]], "relaxed_in": "r²SCAN", "starting_structure": "a calculated one from the Alexandria database"}, "ground_state": {"method": "r²SCAN", "program": "dft", "energy_above_hull_meV_per_atom": 21, "magnetic_order": "none"}, "notes_on_the_results": {"notes": ["The mean ε₁ first rises through zero at 3.22 eV, but with an ε₂ of 9.5 that is too damped to count as a plasmon. The lowest zero that is sharp, or has little loss, is the plasmon at 20.23 eV.", "The mean ε₂ of the transitions between bands is already over 1 at 0.3 eV, the lowest energy that is looked at, so no onset is given. A clear window, in which it stays under 1 just above the plasmon, is looked for only where the plasmon lies under 5 eV.", "The absorption of a small sphere of it in water has no strong, clear peak between 0.5 and 5 eV, but rises to 63 μm² per μm³ by 5 eV. The sphere's plasmon needs ε₁ near −3.5 and a small ε₂."]}, "run_times": {"this_property": ["r²SCAN single point with independent-particle optics (29 atoms, 6×6×6 k-mesh, 421 bands, k·p interpolation between the k-points): 5.0 min on 4 vCPUs (Intel Xeon)."]}}